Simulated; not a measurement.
{"formula": "HfPtAg", "space_group": "P4/nmm", "property": "electric field gradients and quadrupole couplings", "method": {"name": "r²SCAN", "program": "dft", "known_error": "These runs use's own PAW data, which differ from the ground state's."}, "notes": ["The gradients are for atoms at rest. Vzz is the tensor's principal value of largest size. A coupling is the size of eQVzz/h, for the isotope's tabulated quadrupole moment Q (Stone, IAEA, INDC(NDS)-0833, 2021).", "Spin–orbit coupling is left out, which can move the gradients at and beside Hf and Pt. In our tests it moved some heavy elements' by next to nothing, and Bi's in Bi₂Se₃ by over half.", "We haven't compared a gradient at Pt with measurement, so the known error doesn't cover it."], "caution": "Some of these results are doubtful; see the notes after them.", "structure": {"origin_choice": 2, "cell": {"a": 3.515, "c": 8.709}, "sites": [["Hf", "2c", 0.25, 0.25, 0.2288], ["Pt", "2c", 0.25, 0.25, 0.9041], ["Ag", "2c", 0.25, 0.25, 0.5766]], "relaxed_in": "r²SCAN", "starting_structure": "a calculated one from the Open Quantum Materials Database"}, "values": {"sites": {"Hf": {"Vzz_1e21_V_per_m2": 6.45, "asymmetry": 0.0, "isotope": "177Hf", "quadrupole_coupling_size_MHz": 526, "highest_NQR_line_MHz": 113}, "Pt": {"Vzz_1e21_V_per_m2": -20.5, "asymmetry": 0.0, "Vzz_axis": "along c (along its bonds to Ag and Hf)"}, "Ag": {"Vzz_1e21_V_per_m2": -3.85, "asymmetry": 0.0}}}, "ground_state": {"method": "r²SCAN", "program": "dft", "energy_above_hull_meV_per_atom": 90, "magnetic_order": "none"}, "notes_on_the_results": {"notes": ["By Löwdin's projections in the DFT code, Pt's d orbitals hold 8.93 electrons, and dxy + dx²−y² − (dxz + dyz)/2 − dz² is +0.03, with z along the axis of Vzz. These counts move charge from anions to cations, so they compare only between sites with like neighbours, and to about 0.03 electron. A positive imbalance makes Vzz more positive, but uneven p orbitals, which aren't counted, often outweigh it.", "The gradient at Pt is what is left of large parts that cancel.", "At Hf and Ag, a coarser mesh of k-points may change the gradient by up to a quarter, or by 0.04 × 10²¹ V/m² where it is small."]}, "run_times": {"this_property": ["r²SCAN single point with electric field gradients (6 atoms, 3,888 k-points): 67 s on 4 vCPUs (Intel Xeon).", "r²SCAN single point with electric field gradients on a coarser k-mesh as a check (6 atoms, 1,620 k-points): 52 s on 4 vCPUs (Intel Xeon).", "r²SCAN single point (6 atoms, 784 k-points): 10 s on 4 vCPUs (AMD EPYC).", "Together these used 8.6 vCPU-minutes."]}}